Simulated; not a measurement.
{"formula": "K8Li3Cr4O16", "space_group": "P1", "property": "orbital make-up of the electronic states", "method": {"name": "r²SCAN+U (U = 1 eV on Cr), with Löwdin's projections of the states", "program": "our DFT code", "known_error": "In our tests on eleven compounds of Cr to Ni, VASP's U, which acts on other orbitals than our DFT code's, gave the d states 1 to 9 points more of the valence edge, in one made the lowest empty state another band's, and moved the d states' centre up by up to 0.4 eV and the anion's p down by up to 0.6 in the five where those were compared, while another choice of orbitals often changes a share by 10 to 60% of itself."}, "notes": ["Our DFT code projects the states on free atoms' orbitals, made orthogonal by Löwdin's method, and our own script averages over energy, so counts and shares are approximate.", "A shell's centre is the mean energy of the middle 80% of its filled states, over all its element's atoms, and its marks are the means around their 10% and 90% points. Its count includes its share of the bonds, so a formally empty shell has one too.", "What a shell has below the lowest energy that is counted, as in the 2s bands of N, O and F, is left out, so its count can be short.", "Energies are from the Fermi level, and states are counted down to −12 eV, or −17 for K 3p. A shell may have gaps between its marks, so its centre is a mean and needn't be a level. Weight in a distant band can pull a mark far out, and the centre too.", "The U lowers the filled states of the shell that it acts on and raises the empty ones, so these figures depend on its size.", "Densities of states are of both spins, and are converged to about 5%, except beside narrow peaks and in dips. Those at the Fermi level are averaged over about 0.1 eV, so beside a steep edge they take in its tail.", "The empty d shell of K isn't projected on, though those of Ca, Sr and Ba are. So the other atoms' figures take in part of that weight, and can read up to about a fifth higher than they would beside one of those three.", "The rest of the states lies in shells that aren't named, such as most elements' outer s, or in no orbital, as between the atoms. Most metals' empty p shells aren't projected on, so their neighbours' counts and shares take in part of that weight.", "The remaining notes are on the crystal's structure and ground state.", "r²SCAN+U can choose the wrong magnetic order, or give one to a crystal that really has none."], "caution": "The crystal's structure or ground state is in some doubt; see the notes after the results.", "values": {"filled_shells": {"K 3p": {"electrons_per_atom": 5.9, "centre_eV": -14.02, "lower_mark_eV": -14.3, "upper_mark_eV": -13.8}, "Cr 3d": {"electrons_per_atom": 3.9, "centre_eV": -5.46, "lower_mark_eV": -6.4, "upper_mark_eV": -2.6}, "O 2p": {"electrons_per_atom": 4.9, "centre_eV": -4.16, "lower_mark_eV": -5.8, "upper_mark_eV": -2.7}}, "states_at_the_fermi_level_per_eV_per_atom": 0.29, "mean_states_per_eV_per_atom_in_ranges_from_the_fermi_level": {"−1.5 to 0 eV": 0.065, "−0.3 to 0 eV": 0.32, "0 to 0.3 eV": 0.21, "0 to 1.5 eV": 0.19}, "shares_at_the_fermi_level_percent": {"Cr 3d": 48, "O 2p": 45, "the rest": 7}, "states_at_the_fermi_level_per_eV_per_atom_of_its_element": {"Cr 3d": 1.09, "O 2p": 0.25}}, "structure": {"cell": {"a": 5.616, "b": 7.997, "c": 10.958, "alpha": 93.79, "beta": 91.84, "gamma": 89.77}, "sites": [["K", "1a", 0, 0, 0], ["K", "1a", 0.0051, 0.4953, 0.8136], ["K", "1a", 0.0239, 0.2381, 0.3655], ["K", "1a", 0.0349, 0.7088, 0.4929], ["K", "1a", 0.4792, 0.8271, 0.8044], ["K", "1a", 0.5179, 0.2719, 0.9679], ["K", "1a", 0.527, 0.0053, 0.4846], ["K", "1a", 0.5405, 0.5098, 0.3011], ["Li", "1a", 0.4062, 0.236, 0.6985], ["Li", "1a", 0.5843, 0.7226, 0.0808], ["Li", "1a", 0.9524, 0.7909, 0.2217], ["Cr", "1a", 0.0737, 0.5197, 0.1071], ["Cr", "1a", 0.4632, 0.9917, 0.2003], ["Cr", "1a", 0.5665, 0.489, 0.6004], ["Cr", "1a", 0.9619, 0.0345, 0.7018], ["O", "1a", 0.0263, 0.0267, 0.5529], ["O", "1a", 0.0462, 0.5547, 0.2625], ["O", "1a", 0.1563, 0.1603, 0.7868], ["O", "1a", 0.174, 0.9671, 0.2345], ["O", "1a", 0.3645, 0.5468, 0.0757], ["O", "1a", 0.4001, 0.3405, 0.5294], ["O", "1a", 0.4881, 0.9547, 0.0446], ["O", "1a", 0.5009, 0.6765, 0.5526], ["O", "1a", 0.5148, 0.4811, 0.7494], ["O", "1a", 0.5678, 0.1748, 0.2603], ["O", "1a", 0.6315, 0.8341, 0.2607], ["O", "1a", 0.6784, 0.1012, 0.7268], ["O", "1a", 0.8459, 0.4462, 0.5736], ["O", "1a", 0.9069, 0.6778, 0.0472], ["O", "1a", 0.975, 0.3374, 0.0433], ["O", "1a", 0.9877, 0.8367, 0.7464]], "relaxed_in": "r²SCAN+U (U = 1 eV on Cr)", "starting_structure": "a calculated one from the Alexandria database"}, "ground_state": {"method": "r²SCAN+U", "program": "our DFT code", "energy_above_hull_meV_per_atom": 39, "magnetic_order": "ferromagnetic", "kind_of_order_is_decided_in_this_method": false}, "notes_on_the_results": {"notes": ["Within 1.5 eV of the Fermi level the density of states, per eV and atom and averaged over about 0.1 eV, is highest (0.52) at +0.70 eV. It stays above half of that from +0.53 to +0.83 eV. Unaveraged, it is under 0.002, as in a gap or a very light band, from about −2.48 to −0.32 eV.", "The remaining notes are on the crystal's structure and ground state.", "The magnetic order is undecided, since the lowest states are too close to rank with confidence.", "The electrons with a U may settle in several states, and this is the lowest that a search found in this cell.", "The ground state's Fermi level lies about 0.3 eV above a gap of about 2.2 eV, with 3 electrons between them for every 31 atoms.", "The crystal comes out as a metal with its U, which suits insulators: a U favours moments, and an order of charges or orbitals that would open a gap can be missed."]}, "run_times": {"this_property": ["Our DFT code, r²SCAN+U single point with density of states (31 atoms, 140 k-points, 648-point k-mesh for the density of states, spin-polarised): 41 min on 16 vCPUs (Intel Xeon)."]}}